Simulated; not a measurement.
{"formula": "Zn4(P2S6)3", "space_group": "C2/m", "property": "Seebeck coefficient against doping and temperature", "of": {"carriers": "holes"}, "method": {"name": "Boltzmann equation at a constant relaxation time, on HSE06's bands with spin–orbit coupling, as our own script fitted them to its levels and r²SCAN's", "program": "The DFT code and BoltzTraP2 26.3.1", "known_error": "In our only tests with gaps over 1 eV in r²SCAN, on three oxides and TiCoSb, whose gaps reach 2.2 eV, it fell short of all 14 measured coefficients, typically by a third. Our checks add no k-points between the lines that a note describes, so a value can occasionally be off by several times what they show, above all where many bands cross near an edge, as in a supercell."}, "notes": ["Each mass is that of one parabolic band with as many holes and the same conductivity or Seebeck coefficient.", "The values without an axis are for grains of all orientations side by side. In so low a symmetry the axes are the conductivity's principal ones, which are found anew at each doping and temperature.", "While one sign of carrier conducts, the coefficient depends on how the relaxation time changes with energy, and not on its length. The second set of values has scattering in proportion to the density of states, which in doped crystals missed measurements by more, nearly always falling short, and sometimes had the wrong sign.", "The highest power factor is sought among the dopings of 10¹⁷ to 10²¹ per cm³ that give the coefficient the carriers' own sign, and leave the Fermi level within 0.5 eV of the gap.", "Doping only moves the Fermi level in the static crystal's bands, which is crude at 10²¹ per cm³. Phonon drag and polarons are left out, and whether the crystal can be so doped or so heated isn't calculated.", "The remaining notes are on the crystal's structure and ground state.", "The gap in r²SCAN+rVV10 is typically 20 to 30% too narrow, by our tests."], "structure": {"cell": {"a": 18.169, "b": 10.608, "c": 6.531, "beta": 95.74}, "sites": [["Zn", "8j", 0.1255, 0.1738, 0.1751], ["P", "4i", 0.0241, 0, 0.8495], ["P", "4i", 0.2805, 0, 0.1228], ["P", "4i", 0.3751, 0, 0.7923], ["S", "4i", 0.0733, 0, 0.3441], ["S", "4i", 0.2583, 0, 0.7954], ["S", "4i", 0.3966, 0, 0.119], ["S", "8j", 0.0804, 0.1621, 0.829], ["S", "8j", 0.0842, 0.3498, 0.3419], ["S", "8j", 0.2474, 0.3383, 0.7469]], "relaxed_in": "r²SCAN+rVV10", "starting_structure": "a measured one from the Crystallography Open Database"}, "values": {"net_doping_per_cm3": [1e+18, 1e+19, 1e+20, 1e+21], "seebeck_coefficient_microvolt_per_K": {"300 K": [593, 395, 202, 45], "600 K": [664, 465, 268, 80], "900 K": [703, 504, 307, 114]}, "seebeck_coefficient_with_scattering_by_density_of_states_microvolt_per_K": {"300 K": [553, 355, 163, 35], "600 K": [628, 430, 234, 53], "900 K": [669, 471, 273, 79]}, "seebeck_coefficient_by_axis_microvolt_per_K": {"best conducting": {"300 K": [598, 400, 209, 54], "600 K": [670, 472, 275, 81], "900 K": [703, 504, 306, 106]}, "second": {"300 K": [569, 371, 173, -14], "600 K": [630, 431, 234, 68], "900 K": [694, 496, 300, 146]}, "third": {"300 K": [600, 401, 201, 7], "600 K": [658, 460, 262, 95], "900 K": [725, 527, 331, 160]}}, "conductivity_over_relaxation_time_1e18_per_ohm_m_s": {"300 K": [0.019, 0.19, 1.8, 12], "600 K": [0.014, 0.14, 1.4, 10], "900 K": [0.011, 0.11, 1.0, 7.8]}, "conductivity_over_relaxation_time_by_axis_1e18_per_ohm_m_s": {"best conducting": {"300 K": [0.042, 0.42, 4.1, 32], "600 K": [0.034, 0.34, 3.3, 26], "900 K": [0.026, 0.25, 2.5, 19]}, "second": {"300 K": [0.011, 0.11, 1.0, 3.4], "600 K": [0.0065, 0.065, 0.6, 3.0], "900 K": [0.0043, 0.043, 0.41, 2.8]}, "third": {"300 K": [0.0038, 0.038, 0.38, 1.9], "600 K": [0.0028, 0.028, 0.27, 1.7], "900 K": [0.0021, 0.021, 0.21, 1.6]}}, "fermi_level_below_the_valence_band_top_eV": {"300 K": [-0.12, -0.06, 0.01, 0.13], "600 K": [-0.3, -0.18, -0.05, 0.12], "900 K": [-0.49, -0.32, -0.13, 0.08]}, "conductivity_mass_in_electron_masses": {"300 K": [1.5, 1.5, 1.6, 2.3], "600 K": [2.0, 2.0, 2.0, 2.8], "900 K": [2.6, 2.6, 2.7, 3.6]}, "seebeck_mass_in_electron_masses": {"300 K": [2.2, 2.2, 2.1, 1.5], "600 K": [1.9, 1.9, 1.8, 1.4], "900 K": [1.7, 1.7, 1.7, 1.4]}, "highest_power_factor_over_relaxation_time_1e10_W_per_m_K2_s": {"300 K": 7.7, "600 K": 12, "900 K": 13}, "doping_at_that_power_factor_per_cm3": {"300 K": 2e+20, "600 K": 3e+20, "900 K": 4e+20}, "seebeck_coefficient_at_that_power_factor_microvolt_per_K": {"300 K": 163, "600 K": 185, "900 K": 190}, "gap_of_these_bands_eV": 2.77}, "ground_state": {"method": "r²SCAN+rVV10", "program": "dft", "energy_above_hull_meV_per_atom": 0, "magnetic_order": "none"}, "notes_on_the_results": {"notes": ["The bands are r²SCAN's, corrected by a fit to HSE06's own levels at 34 k-points. Near the edges the fit misses a point that is left out of it by about 3 meV, on average.", "The bands have a gap of 2.77 eV, against a gap of 1.99 eV in r²SCAN with spin–orbit coupling.", "Within 0.3 eV of their top, the valence bands have maxima at the zone-boundary point k = (1, 0, 0) (one valley) and at the zone-boundary point k = (0, 0, 0.5) (one valley, 0.21 eV lower). Here k is in the reciprocal axes of the conventional cell. Valleys with a barrier of under 15 meV between them count as one. Where two bands cross, the interpolation can make the crossing look like a valley.", "The sums count the calculated bands' states within 1.2 eV of the band edges, with BoltzTraP2's limit on the Fermi function's argument (fd._FD_XMAX) set to 60. For the second set, our script finds the mean squared velocity at each energy in bins of 0.005 meV, on up to eight randomly shifted k-meshes.", "BoltzTraP2 interpolated the bands from 941 k-points that symmetry leaves distinct, and misses further points near the edges by about 1 meV. The crystal's lattice planes lie up to 9.1 Å apart, so each k-point near a band edge was put on a line of 16 across the zone, at right angles to those planes. As a check, the sums were repeated with lines of half as many, with other random shifts. That changes the given tables of Seebeck coefficients and conductivities by 1% or less, with a coefficient's size taken as at least 86 μV/K and at most 500."]}, "run_times": {"this_property": ["r²SCAN single point (28 atoms, 24 k-points): 19 s on 4 vCPUs (AMD EPYC).", "r²SCAN single point (28 atoms, 64 k-points): 10 s on 16 vCPUs (AMD EPYC).", "r²SCAN single point with band energies, 3 runs (28 atoms, 24 k-points): from 8 s (bands at 11 k-points) to 14 s (bands at 47 k-points) on 16 vCPUs (AMD EPYC), summing to 34 s.", "r²SCAN+SOC single point with band energies, 16 runs (28 atoms, 24 k-points): from 23 s (bands at 4 k-points) to 13 min (bands at 76 k-points) on 16 vCPUs, summing to 53 min.", "Gaussian-process model of a hybrid's correction to the bands, 3 runs: 1 to 2 s each on 4 vCPUs (AMD EPYC), summing to 4 s.", "HSE06+SOC single point with band energies, 4 runs (28 atoms, 9 k-points, light settings): from 2.5 min (bands at 9 k-points) to 4.0 min (bands at 6 k-points) on 32 vCPUs, summing to 13 min.", "BoltzTraP2, band interpolation and Boltzmann transport, 2 runs (28 atoms, 18 bands): 15 s (941 irreducible k-points) and 16 s (483 irreducible k-points) on 4 vCPUs (AMD EPYC).", "BoltzTraP2, band interpolation and search for valleys (28 atoms, 18 bands, 107 irreducible k-points): 3 s on 4 vCPUs (AMD EPYC).", "Together these used 21 vCPU-hours."]}}